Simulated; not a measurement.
{"series": "Core levels after adsorption of MgCp2 on the close-packed faces of bare metals", "what_changes": "the metal", "about": "These values are gathered from the members' own records, and the series may have further members that aren't given here. A pair of members is compared in the methods that have both. The methods disagree on it if two put it in opposite orders, each by more than any stated margin, and it's otherwise too close to tell if one is within that margin. Signs are counted likewise. A percentage is null where the mean size is within the margin. Agreement between methods doesn't show that they're right.", "quantities": [{"quantity": "Mg 2p3/2 binding energy from the Fermi level, in eV", "methods_and_checks": ["Plane-wave PAW DFT in VASP 6.6.1, as the difference of total energies with and without a core hole, corrected on a surface for the hole's periodic images. Each functional takes the same structure, which r²SCAN+rVV10 in our DFT code relaxed, mostly from a learned potential's proposal. Each element's binding energies are tied to one measured line, so the functionals' agreement on their size shows little, and it's their changes between members that test them. The runs have a frozen core, and on our test molecules r²SCAN's 2p shifts of Al, Si, P and S were on average 6 to 7% larger than all-electron PySCF's, by up to 0.6 eV, and some metals' were off by as large a share or more. A small shift whose initial- and final-state parts nearly cancel can be off by a larger one. A member with unlike atoms of an element gives the sort that its note names. Unless the quantity names an element, that atom can be of another element from one member to the next, as the one that binds comes first. Outside metals each face has its own zero, its vacuum level, so a change of binding energy between faces includes that of their potentials, and spectra wouldn't show it as it stands. Members can differ in their site and coverage, and their own records have the known errors."], "members": [{"member": "bare Co(0001)", "note": "2p3/2 of Mg in MgCp2, bonded to 3 C, and to 3 Co of the surface; its own record has a doubt; its sort is unchecked against measurements", "r²SCAN": 50.14, "RPBE": 50.06, "PBEsol": 49.93}, {"member": "bare Cu(111)", "note": "2p3/2 of Mg in MgCp2, bonded to 4 C, and to 4 Cu of the surface; its own record has a doubt; its sort is unchecked against measurements", "r²SCAN": 50.02, "RPBE": 50.01, "PBEsol": 49.89}, {"member": "bare Mo(110)", "note": "2p3/2 of Mg in MgCp2, bonded to 4 C, and to 3 Mo of the surface; its own record has a doubt; its sort is unchecked against measurements", "r²SCAN": 49.79, "RPBE": 49.77, "PBEsol": 49.71}, {"member": "bare Ru(0001)", "note": "2p3/2 of Mg in MgCp2, bonded to 2 C, and to 4 Ru of the surface; its own record has a doubt; its sort is unchecked against measurements", "r²SCAN": 49.74, "RPBE": 49.73, "PBEsol": 49.63}, {"member": "bare Rh(111)", "note": "2p3/2 of Mg in MgCp2, bonded to 6 C, and to 3 Rh of the surface; its own record has a doubt; its sort is unchecked against measurements", "r²SCAN": 49.95, "RPBE": 49.91, "PBEsol": 49.77}, {"member": "bare W(110)", "note": "2p3/2 of Mg in MgCp2, bonded to 2 C, and to 4 W of the surface; its own record has a doubt; its sort is unchecked against measurements", "r²SCAN": 49.78, "RPBE": 49.77, "PBEsol": 49.69}, {"member": "bare Ir(111)", "note": "2p3/2 of Mg in MgCp2, bonded to 4 C, and to 3 Ir of the surface; its own record has a doubt; its sort is unchecked against measurements", "r²SCAN": 50.42, "RPBE": 50.37, "PBEsol": 50.22}], "agreement": {"margin": 0.1, "all methods": {"on_each_member's_sign": {"agree": 7, "disagree": 0}, "on_each_pair's_order": {"agree": 14, "disagree": 0, "too_close_to_tell": 7}}, "RPBE against r²SCAN": {"on_each_member's_sign": {"agree": 7, "disagree": 0}, "on_each_pair's_order": {"agree": 16, "disagree": 0, "too_close_to_tell": 5}, "mean_difference": -0.0314, "mean_absolute_difference_as_percent_of_the_mean_size": 0.1, "mean_absolute_difference_in_changes_between_members_as_percent_of_their_mean_size": 10.7}, "PBEsol against r²SCAN": {"on_each_member's_sign": {"agree": 7, "disagree": 0}, "on_each_pair's_order": {"agree": 14, "disagree": 0, "too_close_to_tell": 7}, "mean_difference": -0.143, "mean_absolute_difference_as_percent_of_the_mean_size": 0.3, "mean_absolute_difference_in_changes_between_members_as_percent_of_their_mean_size": 22.7}}}, {"quantity": "shift from free MgCp2's Mg bonded to 10 C, in eV", "methods_and_checks": ["Plane-wave PAW DFT in VASP 6.6.1, as the difference of total energies with and without a core hole, corrected on a surface for the hole's periodic images. Each functional takes the same structure, which r²SCAN+rVV10 in our DFT code relaxed, mostly from a learned potential's proposal. Each element's binding energies are tied to one measured line, so the functionals' agreement on their size shows little, and it's their changes between members that test them. The runs have a frozen core, and on our test molecules r²SCAN's 2p shifts of Al, Si, P and S were on average 6 to 7% larger than all-electron PySCF's, by up to 0.6 eV, and some metals' were off by as large a share or more. A small shift whose initial- and final-state parts nearly cancel can be off by a larger one. A member with unlike atoms of an element gives the sort that its note names. Unless the quantity names an element, that atom can be of another element from one member to the next, as the one that binds comes first. Outside metals each face has its own zero, its vacuum level, so a change of binding energy between faces includes that of their potentials, and spectra wouldn't show it as it stands. Members can differ in their site and coverage, and their own records have the known errors."], "members": [{"member": "bare Co(0001)", "note": "2p3/2 of Mg in MgCp2, bonded to 3 C, and to 3 Co of the surface; counted from free MgCp2's Mg bonded to 10 C; its own record has a doubt; its sort is unchecked against measurements", "r²SCAN": -1.51, "RPBE": -1.68, "PBEsol": -1.47}, {"member": "bare Cu(111)", "note": "2p3/2 of Mg in MgCp2, bonded to 4 C, and to 4 Cu of the surface; counted from free MgCp2's Mg bonded to 10 C; its own record has a doubt; its sort is unchecked against measurements", "r²SCAN": -1.79, "RPBE": -1.9, "PBEsol": -1.69}, {"member": "bare Mo(110)", "note": "2p3/2 of Mg in MgCp2, bonded to 4 C, and to 3 Mo of the surface; counted from free MgCp2's Mg bonded to 10 C; its own record has a doubt; its sort is unchecked against measurements", "r²SCAN": -2.24, "RPBE": -2.31, "PBEsol": -2.05}, {"member": "bare Ru(0001)", "note": "2p3/2 of Mg in MgCp2, bonded to 2 C, and to 4 Ru of the surface; counted from free MgCp2's Mg bonded to 10 C; its own record has a doubt; its sort is unchecked against measurements", "r²SCAN": -1.88, "RPBE": -1.92, "PBEsol": -1.69}, {"member": "bare Rh(111)", "note": "2p3/2 of Mg in MgCp2, bonded to 6 C, and to 3 Rh of the surface; counted from free MgCp2's Mg bonded to 10 C; its own record has a doubt; its sort is unchecked against measurements", "r²SCAN": -1.57, "RPBE": -1.64, "PBEsol": -1.44}, {"member": "bare W(110)", "note": "2p3/2 of Mg in MgCp2, bonded to 2 C, and to 4 W of the surface; counted from free MgCp2's Mg bonded to 10 C; its own record has a doubt; its sort is unchecked against measurements", "r²SCAN": -1.97, "RPBE": -2.06, "PBEsol": -1.89}, {"member": "bare Ir(111)", "note": "2p3/2 of Mg in MgCp2, bonded to 4 C, and to 3 Ir of the surface; counted from free MgCp2's Mg bonded to 10 C; its own record has a doubt; its sort is unchecked against measurements", "r²SCAN": -0.68, "RPBE": -0.8, "PBEsol": -0.63}], "agreement": {"margin": 0.1, "all methods": {"on_each_member's_sign": {"agree": 7, "disagree": 0}, "on_each_pair's_order": {"agree": 18, "disagree": 0, "too_close_to_tell": 3}}, "RPBE against r²SCAN": {"on_each_member's_sign": {"agree": 7, "disagree": 0}, "on_each_pair's_order": {"agree": 18, "disagree": 0, "too_close_to_tell": 3}, "mean_difference": -0.0957, "mean_absolute_difference_as_percent_of_the_mean_size": 5.8, "mean_absolute_difference_in_changes_between_members_as_percent_of_their_mean_size": 9.0}, "PBEsol against r²SCAN": {"on_each_member's_sign": {"agree": 7, "disagree": 0}, "on_each_pair's_order": {"agree": 18, "disagree": 0, "too_close_to_tell": 3}, "mean_difference": 0.111, "mean_absolute_difference_as_percent_of_the_mean_size": 6.7, "mean_absolute_difference_in_changes_between_members_as_percent_of_their_mean_size": 13.2}}}, {"quantity": "C 1s binding energy from the Fermi level, in eV", "methods_and_checks": ["Plane-wave PAW DFT in VASP 6.6.1, as the difference of total energies with and without a core hole, corrected on a surface for the hole's periodic images. Each functional takes the same structure, which r²SCAN+rVV10 in our DFT code relaxed, mostly from a learned potential's proposal. Each element's binding energies are tied to one measured line, so the functionals' agreement on their size shows little, and it's their changes between members that test them. The runs have a frozen core, and on our test molecules r²SCAN's 2p shifts of Al, Si, P and S were on average 6 to 7% larger than all-electron PySCF's, by up to 0.6 eV, and some metals' were off by as large a share or more. A small shift whose initial- and final-state parts nearly cancel can be off by a larger one. A member with unlike atoms of an element gives the sort that its note names. Unless the quantity names an element, that atom can be of another element from one member to the next, as the one that binds comes first. Outside metals each face has its own zero, its vacuum level, so a change of binding energy between faces includes that of their potentials, and spectra wouldn't show it as it stands. Members can differ in their site and coverage, and their own records have the known errors."], "members": [{"member": "bare Co(0001)", "note": "1s of C in MgCp2, bonded to H and 2 C, and to 2 Co of the surface; its own record has a doubt; its sort is unchecked against measurements", "r²SCAN": 284.63, "RPBE": 284.64, "PBEsol": 284.72}, {"member": "bare Cu(111)", "note": "1s of C in MgCp2, bonded to H and 2 C, and to Cu of the surface; its own record has a doubt; its sort is unchecked against measurements", "r²SCAN": 283.77, "RPBE": 283.79, "PBEsol": 283.83}, {"member": "bare Mo(110)", "note": "1s of C in MgCp2, bonded to H and 2 C, and to 3 Mo of the surface; its own record has a doubt; its sort is unchecked against measurements", "r²SCAN": 284.94, "RPBE": 284.96, "PBEsol": 285.08}, {"member": "bare Ru(0001)", "note": "1s of C in MgCp2, bonded to H and 2 C, and to 3 Ru of the surface; its own record has a doubt; its sort is unchecked against measurements", "r²SCAN": 284.93, "RPBE": 284.93, "PBEsol": 285.03}, {"member": "bare Rh(111)", "note": "1s of C in MgCp2, bonded to H and 2 C, and to 3 Rh of the surface; its own record has a doubt; its sort is unchecked against measurements", "r²SCAN": 284.45, "RPBE": 284.47, "PBEsol": 284.57}, {"member": "bare W(110)", "note": "1s of C in MgCp2, bonded to H and 2 C, and to 3 W of the surface; its own record has a doubt; its sort is unchecked against measurements", "r²SCAN": 284.69, "RPBE": 284.74, "PBEsol": 284.86}, {"member": "bare Ir(111)", "note": "1s of C in MgCp2, bonded to H and 2 C, and to Ir of the surface; its own record has a doubt; its sort is unchecked against measurements", "r²SCAN": 283.94, "RPBE": 284.0, "PBEsol": 284.07}], "agreement": {"margin": 0.1, "all methods": {"on_each_member's_sign": {"agree": 7, "disagree": 0}, "on_each_pair's_order": {"agree": 19, "disagree": 0, "too_close_to_tell": 2}}, "RPBE against r²SCAN": {"on_each_member's_sign": {"agree": 7, "disagree": 0}, "on_each_pair's_order": {"agree": 19, "disagree": 0, "too_close_to_tell": 2}, "mean_difference": 0.0257, "mean_absolute_difference_as_percent_of_the_mean_size": 0.0, "mean_absolute_difference_in_changes_between_members_as_percent_of_their_mean_size": 4.5}, "PBEsol against r²SCAN": {"on_each_member's_sign": {"agree": 7, "disagree": 0}, "on_each_pair's_order": {"agree": 19, "disagree": 0, "too_close_to_tell": 2}, "mean_difference": 0.116, "mean_absolute_difference_as_percent_of_the_mean_size": 0.0, "mean_absolute_difference_in_changes_between_members_as_percent_of_their_mean_size": 8.0}}}, {"quantity": "shift from free MgCp2's C bonded to H, 2 C and Mg, in eV", "methods_and_checks": ["Plane-wave PAW DFT in VASP 6.6.1, as the difference of total energies with and without a core hole, corrected on a surface for the hole's periodic images. Each functional takes the same structure, which r²SCAN+rVV10 in our DFT code relaxed, mostly from a learned potential's proposal. Each element's binding energies are tied to one measured line, so the functionals' agreement on their size shows little, and it's their changes between members that test them. The runs have a frozen core, and on our test molecules r²SCAN's 2p shifts of Al, Si, P and S were on average 6 to 7% larger than all-electron PySCF's, by up to 0.6 eV, and some metals' were off by as large a share or more. A small shift whose initial- and final-state parts nearly cancel can be off by a larger one. A member with unlike atoms of an element gives the sort that its note names. Unless the quantity names an element, that atom can be of another element from one member to the next, as the one that binds comes first. Outside metals each face has its own zero, its vacuum level, so a change of binding energy between faces includes that of their potentials, and spectra wouldn't show it as it stands. Members can differ in their site and coverage, and their own records have the known errors."], "members": [{"member": "bare Co(0001)", "note": "1s of C in MgCp2, bonded to H and 2 C, and to 2 Co of the surface; counted from free MgCp2's C bonded to H, 2 C and Mg; its own record has a doubt; its sort is unchecked against measurements", "r²SCAN": -0.32, "RPBE": -0.47, "PBEsol": -0.26}, {"member": "bare Cu(111)", "note": "1s of C in MgCp2, bonded to H and 2 C, and to Cu of the surface; counted from free MgCp2's C bonded to H, 2 C and Mg; its own record has a doubt; its sort is unchecked against measurements", "r²SCAN": -1.35, "RPBE": -1.5, "PBEsol": -1.33}, {"member": "bare Mo(110)", "note": "1s of C in MgCp2, bonded to H and 2 C, and to 3 Mo of the surface; counted from free MgCp2's C bonded to H, 2 C and Mg; its own record has a doubt; its sort is unchecked against measurements", "r²SCAN": -0.39, "RPBE": -0.49, "PBEsol": -0.26}, {"member": "bare Ru(0001)", "note": "1s of C in MgCp2, bonded to H and 2 C, and to 3 Ru of the surface; counted from free MgCp2's C bonded to H, 2 C and Mg; its own record has a doubt; its sort is unchecked against measurements", "r²SCAN": 0.01, "RPBE": -0.1, "PBEsol": 0.12}, {"member": "bare Rh(111)", "note": "1s of C in MgCp2, bonded to H and 2 C, and to 3 Rh of the surface; counted from free MgCp2's C bonded to H, 2 C and Mg; its own record has a doubt; its sort is unchecked against measurements", "r²SCAN": -0.39, "RPBE": -0.45, "PBEsol": -0.22}, {"member": "bare W(110)", "note": "1s of C in MgCp2, bonded to H and 2 C, and to 3 W of the surface; counted from free MgCp2's C bonded to H, 2 C and Mg; its own record has a doubt; its sort is unchecked against measurements", "r²SCAN": -0.37, "RPBE": -0.47, "PBEsol": -0.3}, {"member": "bare Ir(111)", "note": "1s of C in MgCp2, bonded to H and 2 C, and to Ir of the surface; counted from free MgCp2's C bonded to H, 2 C and Mg; its own record has a doubt; its sort is unchecked against measurements", "r²SCAN": -0.47, "RPBE": -0.54, "PBEsol": -0.37}], "agreement": {"margin": 0.1, "all methods": {"on_each_member's_sign": {"agree": 6, "disagree": 0, "too_close_to_tell": 1}, "on_each_pair's_order": {"agree": 11, "disagree": 0, "too_close_to_tell": 10}}, "RPBE against r²SCAN": {"on_each_member's_sign": {"agree": 6, "disagree": 0, "too_close_to_tell": 1}, "on_each_pair's_order": {"agree": 11, "disagree": 0, "too_close_to_tell": 10}, "mean_difference": -0.106, "mean_absolute_difference_as_percent_of_the_mean_size": 22.4, "mean_absolute_difference_in_changes_between_members_as_percent_of_their_mean_size": 10.0}, "PBEsol against r²SCAN": {"on_each_member's_sign": {"agree": 6, "disagree": 0, "too_close_to_tell": 1}, "on_each_pair's_order": {"agree": 12, "disagree": 0, "too_close_to_tell": 9}, "mean_difference": 0.0943, "mean_absolute_difference_as_percent_of_the_mean_size": 20.0, "mean_absolute_difference_in_changes_between_members_as_percent_of_their_mean_size": 14.3}}}, {"quantity": "shift from the substrate's own line, of a surface atom that the species has changed, in eV", "methods_and_checks": ["Plane-wave PAW DFT in VASP 6.6.1, as the difference of total energies with and without a core hole, corrected on a surface for the hole's periodic images. Each functional takes the same structure, which r²SCAN+rVV10 in our DFT code relaxed, mostly from a learned potential's proposal. Each element's binding energies are tied to one measured line, so the functionals' agreement on their size shows little, and it's their changes between members that test them. The runs have a frozen core, and on our test molecules r²SCAN's 2p shifts of Al, Si, P and S were on average 6 to 7% larger than all-electron PySCF's, by up to 0.6 eV, and some metals' were off by as large a share or more. A small shift whose initial- and final-state parts nearly cancel can be off by a larger one. A member with unlike atoms of an element gives the sort that its note names. Unless the quantity names an element, that atom can be of another element from one member to the next, as the one that binds comes first. Outside metals each face has its own zero, its vacuum level, so a change of binding energy between faces includes that of their potentials, and spectra wouldn't show it as it stands. Members can differ in their site and coverage, and their own records have the known errors."], "members": [{"member": "bare Co(0001)", "note": "2p3/2 of surface Co bonded to H and 9 Co, and to C of the species; its own record has a doubt; its sort is unchecked against measurements", "r²SCAN": -0.12, "RPBE": -0.16, "PBEsol": -0.18}, {"member": "bare Cu(111)", "note": "2p3/2 of surface Cu bonded to 9 Cu, and to C of the species; its own record has a doubt; its sort is unchecked against measurements", "r²SCAN": -0.22, "RPBE": -0.24, "PBEsol": -0.24}, {"member": "bare Mo(110)", "note": "3d5/2 of surface Mo bonded to 10 Mo, and to 2 C and Mg of the species; its own record has a doubt; its sort is unchecked against measurements", "r²SCAN": -0.09, "RPBE": -0.1, "PBEsol": -0.1}, {"member": "bare Ru(0001)", "note": "3d5/2 of surface Ru bonded to H and 9 Ru, and to C of the species; its own record has a doubt; its sort is unchecked against measurements", "r²SCAN": -0.28, "RPBE": -0.28, "PBEsol": -0.26}, {"member": "bare Rh(111)", "note": "3d5/2 of surface Rh bonded to 9 Rh, and to 2 C of the species; its own record has a doubt; its sort is unchecked against measurements", "r²SCAN": -0.25, "RPBE": -0.26, "PBEsol": -0.27}, {"member": "bare W(110)", "note": "4f7/2 of surface W bonded to 10 W, and to 2 C of the species; its own record has a doubt; its sort is unchecked against measurements", "r²SCAN": -0.07, "RPBE": -0.08, "PBEsol": -0.07}, {"member": "bare Ir(111)", "note": "4f7/2 of surface Ir bonded to 9 Ir, and to C of the species; its own record has a doubt; its sort is unchecked against measurements", "r²SCAN": -0.3, "RPBE": -0.29, "PBEsol": -0.29}], "agreement": {"margin": 0.1, "all methods": {"on_each_member's_sign": {"agree": 5, "disagree": 0, "too_close_to_tell": 2}, "on_each_pair's_order": {"agree": 9, "disagree": 0, "too_close_to_tell": 12}}, "RPBE against r²SCAN": {"on_each_member's_sign": {"agree": 5, "disagree": 0, "too_close_to_tell": 2}, "on_each_pair's_order": {"agree": 10, "disagree": 0, "too_close_to_tell": 11}, "mean_difference": -0.0114, "mean_absolute_difference_as_percent_of_the_mean_size": 7.5, "mean_absolute_difference_in_changes_between_members_as_percent_of_their_mean_size": 15.8}, "PBEsol against r²SCAN": {"on_each_member's_sign": {"agree": 5, "disagree": 0, "too_close_to_tell": 2}, "on_each_pair's_order": {"agree": 9, "disagree": 0, "too_close_to_tell": 12}, "mean_difference": -0.0114, "mean_absolute_difference_as_percent_of_the_mean_size": 10.5, "mean_absolute_difference_in_changes_between_members_as_percent_of_their_mean_size": 26.7}}}]}